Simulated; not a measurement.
{"material": "amorphous C₈₆Si₁₄ at 2.737 g/cm³", "nominal_atomic_percent": {"C": 86.0, "Si": 14.0}, "how_its_cells_were_made": "Learned potentials (NEPs) cooled 6 melts of about 100 atoms (starting temperature 4300 to 4800 K) at 39 to 660 K/ps, at the stated density. Of several coolings of each, the amorphous one of lowest energy was annealed by the learned potential PET-MAD. The amorphous ones were 4 from NEP89. VASP, in r²SCAN+rVV10 without spin, then relaxed each glass's atoms at 0 K. Springs hindered gas molecules from forming while it was hot. The density is an input. So fast a quench leaves far more dangling bonds than a real film has, and the composition may really crystallise or unmix.", "cell": "Number 4 of 4. One cell's values scatter about the glass's.", "atoms_in_the_cell": {"C": 86, "Si": 14}, "structure": {"method": "A learned potential's quench, last relaxed in r²SCAN+rVV10 by our DFT code.", "cubic_cell_side_angstrom": 9.529, "positions_angstrom": {"C": [[3.25, 4.31, 8.82], [5.48, 3.75, 6.61], [0.91, 4.28, 3.1], [1.73, 7.06, 9.43], [5.47, 4.04, 4.16], [5.45, 3.16, 5.31], [5.98, 1.74, 4.98], [8.51, 0.28, 4.33], [8.84, 9.34, 6.65], [1.29, 2.09, 9.15], [2.41, 1.58, 4.74], [6.0, 2.95, 7.76], [6.54, 0.75, 1.21], [6.99, 1.34, 5.93], [1.79, 3.78, 2.1], [8.05, 0.47, 5.62], [1.72, 9.03, 2.09], [1.41, 6.2, 6.8], [6.58, 7.96, 9.08], [0.9, 7.96, 8.63], [4.24, 0.54, 3.27], [3.36, 6.21, 3.61], [0.94, 7.56, 7.31], [2.7, 1.92, 9.13], [7.44, 0.85, 8.41], [2.75, 8.31, 2.58], [2.46, 1.94, 6.11], [1.32, 6.24, 0.95], [6.46, 8.25, 2.78], [0.72, 8.25, 5.01], [0.79, 3.66, 5.6], [8.85, 5.64, 4.16], [5.38, 5.67, 9.39], [3.53, 9.44, 5.63], [4.15, 8.74, 2.32], [4.75, 2.24, 8.17], [2.47, 7.27, 3.47], [0.17, 6.28, 1.89], [4.45, 0.96, 7.51], [7.73, 6.49, 4.0], [5.37, 9.37, 7.5], [4.27, 9.13, 0.7], [3.1, 5.51, 4.81], [1.78, 3.11, 6.48], [3.38, 0.93, 6.65], [4.17, 5.42, 8.41], [7.59, 7.27, 2.86], [5.19, 7.77, 2.8], [4.22, 8.22, 5.85], [0.89, 3.37, 4.2], [3.17, 0.79, 0.54], [9.26, 8.84, 9.03], [2.27, 6.47, 5.61], [0.23, 5.46, 3.06], [4.17, 7.79, 9.41], [5.63, 0.99, 3.71], [5.39, 5.58, 4.43], [7.77, 1.27, 0.33], [9.05, 0.5, 0.67], [5.61, 0.21, 0.4], [7.13, 1.96, 7.33], [8.56, 9.52, 7.96], [6.63, 0.32, 2.72], [5.37, 8.27, 6.67], [1.89, 0.39, 1.05], [1.79, 2.36, 3.82], [3.69, 6.96, 5.81], [4.38, 5.68, 5.6], [0.34, 3.2, 8.71], [8.52, 7.05, 1.77], [3.28, 0.5, 4.42], [3.2, 6.92, 9.01], [8.99, 0.24, 2.09], [5.5, 7.16, 9.29], [3.65, 2.88, 8.7], [4.94, 5.16, 6.89], [0.32, 8.38, 6.33], [0.12, 9.06, 4.07], [8.02, 0.79, 3.05], [1.69, 7.36, 4.62], [0.85, 1.08, 0.48], [4.79, 6.33, 3.18], [6.71, 6.03, 4.97], [6.25, 9.38, 8.64], [2.32, 2.61, 2.55], [0.46, 9.14, 2.72]], "Si": [[8.2, 7.35, 9.52], [8.14, 5.72, 7.81], [2.62, 4.92, 1.03], [3.84, 1.87, 2.0], [6.33, 6.6, 6.7], [8.41, 3.14, 0.56], [7.47, 4.17, 4.83], [7.98, 2.79, 2.87], [6.72, 4.3, 8.98], [5.65, 3.27, 2.46], [8.64, 3.21, 7.01], [1.68, 4.37, 7.85], [4.81, 5.22, 1.62], [9.51, 5.34, 5.94]]}}, "density": {"method": "It's an input.", "g_per_cm3": 2.74}, "pressure": {"method": "The static pressure at that density, in r²SCAN+rVV10 by our DFT code.", "known_error": "It was within 1.5 GPa of VASP's in 19 films. It depends on the quench, and isn't a prediction of a deposited film's stress.", "gpa": 6.0}, "thermal_conductivity": {"method": "Calculated by the harmonic theory of Allen and Feldman, in r²SCAN+rVV10 without spin, by our plane-wave PAW DFT code. That relaxed the cell's atoms again at its volume, to 0.003 eV/Å, and found its force constants by perturbation theory, at 500 eV and the k-point (¼, ¼, ¼). They were interpolated to 4×4×4 wavevectors. The long-ranged forces of the Born charges are left out in this cell, where the filled and empty levels at that k-point, which may be a defect's, lie within 0.5 eV, and the levels there are smeared by 0.05 eV. A mode's diffusivity sums its couplings to the others by the heat flux, and we gave that sum's delta function a Gaussian's standard deviation of 2.4 meV, which is four spacings of the lower half of the modes. The modes have Bose–Einstein statistics, and the structure is frozen at every temperature. Anharmonicity, the long free paths of sound waves, any electrons' heat and a film's interfaces are left out.", "known_error": "It failed its check, and can read far too low. For 17 films of silicon nitride, silicon and carbon at room temperature, it gave a median 0.7 of the measured value, and 0.4 to 1.0 for eight in ten. It told them apart no better than one constant does. Hydrogenated silicon came out at a third of the measured value, and a bulk diamond-like carbon at under a tenth. Three carbon films read 0.8 to 1.5 at room temperature, and 0.4 to 0.9 at 100 K.", "cautions": ["Some of these results are doubtful; see the notes after them."], "at_300_k_w_per_m_k": 1.51, "along_x_y_and_z_at_300_k_w_per_m_k": [1.64, 1.41, 1.49], "by_temperature_w_per_m_k": {"100 K": 0.424, "150 K": 0.749, "200 K": 1.05, "250 K": 1.3, "300 K": 1.51, "400 K": 1.82, "500 K": 2.02, "600 K": 2.15}, "notes_on_the_results": {"cautions": ["In this cell, halving or doubling the Gaussian changes the value at 100 K by 15%."]}}, "notes_on_the_results": {"remarks": ["2 of the 6 melts ended with crystallites or stacked layers, and are left out."]}, "run_times": ["r²SCAN+rVV10 relaxation, perturbation theory and Allen–Feldman sums in our DFT code (100 atoms): 326 s on 16 vCPUs (AMD EPYC)."]}